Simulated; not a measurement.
{"property": "core-level binding energies and their shifts (XPS)", "surface": "bare amorphous InGaZnO₄", "species": "ZnEt2 (diethylzinc), adsorbed whole. 1 of its C is bonded to 1 Zn of the surface; its Zn is bonded to 1 O and 1 Zn of the surface.", "structure_from": "r²SCAN+rVV10 in our DFT code relaxed it, after a search with a learned potential. It's the lowest structure found in which the adsorbate stays whole, but the search also met a lower product of a reaction. In that functional it lies at -1.75 eV from the clean slab and the free adsorbate.", "series": ["Core levels after adsorption of compounds of Zn on bare amorphous InGaZnO₄, changing the ligands"], "slab": "The slab was cut from a glass that the learned potential PET-MAD-S 1.6 quenched from the melt, and that r²SCAN+rVV10 relaxed to zero stress. Its lower part is held, and carries three split water molecules. That potential placed the water, and annealed the slab, and r²SCAN+rVV10 then chose among several forms. Here its cell has 51 O, 13 Zn, 12 In, 12 Ga, 16 H and 4 C in all, on 1.16 nm², which makes 0.86 of the added species per nm². This is one patch of 1.2 nm² of one glass, whose sites differ from each other and from other patches'.", "definition": "A binding energy is the energy that takes one electron out of that atom's core shell, with the other electrons relaxed and the nuclei held, as in the main line of an X-ray photoelectron spectrum (XPS). It counts from the clean face's vacuum level, with the substrate's own lines held where they are on the clean face, as spectra are aligned in practice. A measured spectrum counts from the sample's Fermi level, and so lies several eV lower, so it's the distances between the lines here, the substrate's included, that compare with one. A shift is this line less the other, so that a positive one is a higher binding energy. Its initial-state part is the change in the depth of the shell's Kohn–Sham level without a hole, and its final-state part is the rest, which is negative where the hole is better screened. Satellites, multiplets and vibrations are left out.", "method": "Plane-wave PAW DFT in VASP 6.6.1, in r²SCAN, HSE06 and PBEsol, all on that one structure, with a cutoff of 450 eV, real-space projectors, Gaussian smearing of 0.05 eV, the Γ point, and the Coulomb kernel cut off across the vacuum. The PAW files are O, Zn, In_d, Ga_d, H and C. Each energy is the difference of two self-consistent total energies, with and without the hole (ΔSCF). The hole is spherical and has no spin, and the rest of the core is frozen. The runs have no spin. The electron leaves the slab. Our own classical correction turns the thin slab, with a hole in every cell, into a thick solid with one hole. It treats the hole as a charge in a layered dielectric (after Komsa and Pasquarello, Phys. Rev. Lett. 110, 095505, 2013), whose permittivity is the slab's own answer to a field in r²SCAN. With a hole the bands' fillings are held, with few or no empty bands, so VASP's warnings of too few bands and of their order are expected. The energy is minimised until a step gains under 3 meV, or for at most 16 steps (twice, if those still gain over 30), in PBEsol from the ground state's orbitals, and then in each other functional from the last one's. That aims at the state which grows out of the ground state, though where the hole pulls an empty level down, electrons can drift into it. Charges are Bader's, from critic2, and count the hole's own. They're only a rough guide to a shift, since a hole makes its atom's basin swell, and the border between two atoms of one element moves easily. So a species' gain of Bader electrons overstates what the hole draws from the slab, most of all where its atom is bonded to the surface. A bond here is a distance within about 0.4 Å of the sum of two covalent radii.", "scale": "The calculation gives only differences, so each functional is made to match one measured line of each element, which no shift depends on: Zn 2p3/2 at 1021.8 eV from the Fermi level in zinc (as given by the X-Ray Data Booklet), with HSE06 made to match r²SCAN on ZnMe2 gas instead; C 1s at 290.84 eV in CH4 gas (as given by Wang and Chong, 2025); O 1s at 539.9 eV in H2O gas (as given by Ozaki et al., 2016); Ga 2p3/2 at 1116.4 eV from the Fermi level in gallium (as given by the X-Ray Data Booklet), with HSE06 made to match r²SCAN on GaMe3 gas instead; In 3d5/2 at 443.9 eV from the Fermi level in indium (as given by the X-Ray Data Booklet), with HSE06 made to match r²SCAN on InMe3 gas instead. ", "known_errors": "Our lab check was on OH, water and small molecules on oxides, half of them on TiO₂. r²SCAN missed 14 measured shifts between two lines of one element in one sample by 0.30 eV on average, or 11% of their mean size (HSE06 by 0.31 eV and PBEsol by 0.29 eV), and by 1.1 at most, and had the right sign in 14 of the 14 of 0.2 eV or more. It missed 4 distances between lines of unlike elements by 0.34 eV on average, or 0.16% (HSE06 by 0.26 eV and PBEsol by 0.53 eV), and by 0.5 at most. That met our own marks. It had no case like this one, with such a species on this sort of substrate, so these values' errors may be larger. The scale of Zn, Ga and In is set in a metallic crystal, and carries over to other materials less well. On such scales r²SCAN's binding energies of gases were off from measurements by -0.1 to +0.1 eV for Sn, -1.2 to -0.3 eV for Ti, -1.1 to -0.3 eV for Cr, +0.3 to +0.4 eV for Fe and +0.2 to +0.9 eV for Co (at most 0.3%), and no other element was tested. A distance between such a line and another element's has that error too, and shifts between like compounds should be surer. On the molecules by which we chose the PAW files, r²SCAN's shifts differed on average from those of all-electron PySCF, whose whole core relaxes, by 0.14 eV for Zn (6%; 3 molecules; 0.29 eV in the final-state part alone), 0.05 eV for C (1%; 10 molecules; 0.03 eV in the final-state part alone), 0.03 eV for O (2%; 8 molecules; 0.05 eV in the final-state part alone), 0.04 eV for Ga (2%; 4 molecules; 0.29 eV in the final-state part alone) and 0.04 eV for In (2%; 3 molecules; 0.08 eV in the final-state part alone). In tests on a few insulators and semiconductors, a line moved by 0.03 eV on average and 0.16 at most with the holes twice as far apart, at the same coverage (21 holes, in PBEsol); by 0.03 eV on average and 0.10 at most with a thicker slab (9 holes, in PBEsol); by 0.01 eV on average and 0.08 at most with a finer k-mesh (15 holes, in PBEsol); by 0.03 eV on average and 0.13 at most with a cutoff of 600 eV and exact projectors (9 holes, in r²SCAN). Between our thin slabs of one compound, the distance of the substrate's own lines from each other varies by up to about 0.4 eV (0.7 in SrTiO₃). No shift of a surface species from a free molecule was checked against measurements, and such a one also has the error of the face's vacuum level. The lines are for this coverage, and include the field of the species in the other cells. In three PBEsol tests outside metals, a quarter of the coverage moved a line by 0.14 to 0.37 eV, or 14 to 27% of the species' change to the vacuum level. A line also depends on its structure: bonds 0.02 Å shorter moved one molecule's Hf 4f by 0.22 eV.", "substrate": {"about": "Its own lines are of a hole on one atom near the clean slab's middle, which is only 5 Å under its outermost atoms, moved by their initial-state shifts to the mean of that element's atoms there.", "binding_energy_eV": {"In 3d5/2": {"r²SCAN": 450.38, "HSE06": 450.5, "PBEsol": 450.19}, "Ga 2p3/2": {"r²SCAN": 1123.01, "HSE06": 1123.15, "PBEsol": 1122.76}, "Zn 2p3/2": {"r²SCAN": 1027.16, "HSE06": 1027.3, "PBEsol": 1027.0}, "O 1s": {"r²SCAN": 536.04, "HSE06": 536.05, "PBEsol": 536.09}}, "standard_deviation_of_those_atoms'_levels_in_r²SCAN_eV": {"In": 0.25, "Ga": 0.2, "Zn": 0.23, "O": 0.27}, "electronic_permittivity_in_the_slab's_middle_in_r²SCAN": 4.2, "change_of_the_vacuum_level_from_the_clean_face's_in_r²SCAN_eV": -0.7}, "lines": [{"line": "Zn 2p3/2", "atom": "Zn1", "which_is": "Zn in ZnEt2, bonded to 2 C, and to O and Zn of the surface", "atoms_like_it_with_itself": 1, "bond_lengths_ang": {"C": [1.95, 2.11], "surface O": [2.08], "surface Zn": [2.61]}, "height_over_the_clean_face's_outermost_heavy_atom_ang": 0.5, "binding_energy_eV": {"r²SCAN": 1027.97, "HSE06": 1028.04, "PBEsol": 1027.81}, "shifts": [{"from": "the substrate's own line", "eV": {"r²SCAN": 0.81, "HSE06": 0.75, "PBEsol": 0.82}, "initial-state_part_in_r²SCAN_eV": 1.09, "final-state_part_in_r²SCAN_eV": -0.28}, {"from": "free ZnEt2's Zn bonded to 2 C", "eV": {"r²SCAN": -0.45, "HSE06": -0.37, "PBEsol": -0.55}, "initial-state_part_in_r²SCAN_eV": 0.75, "final-state_part_in_r²SCAN_eV": -1.2}], "in_r²SCAN": {"bader_charge_without_and_with_the_hole_e": [0.9, 1.44], "species'_gain_of_bader_electrons_with_the_hole": 0.22, "correction_for_the_hole's_images_already_included_eV": 2.86}}, {"line": "C 1s", "atom": "C2", "which_is": "C in ZnEt2, bonded to 2 H, C and Zn, and to Zn of the surface", "atoms_like_it_with_itself": 1, "bond_lengths_ang": {"H": [1.1, 1.11], "C": [1.53], "Zn": [2.11], "surface Zn": [2.14]}, "height_over_the_clean_face's_outermost_heavy_atom_ang": 0.6, "binding_energy_eV": {"r²SCAN": 290.28, "HSE06": 290.39, "PBEsol": 290.34}, "shifts": [{"from": "free ZnEt2's C bonded to 2 H, C and Zn", "eV": {"r²SCAN": 0.83, "HSE06": 0.92, "PBEsol": 0.72}, "initial-state_part_in_r²SCAN_eV": 2.28, "final-state_part_in_r²SCAN_eV": -1.45}], "in_r²SCAN": {"bader_charge_without_and_with_the_hole_e": [-0.46, -1.21], "species'_gain_of_bader_electrons_with_the_hole": 0.29, "correction_for_the_hole's_images_already_included_eV": 2.88}}, {"line": "C 1s", "atom": "C3", "which_is": "C in ZnEt2, bonded to 2 H, C and Zn", "atoms_like_it_with_itself": 1, "bond_lengths_ang": {"H": [1.09, 1.09], "C": [1.53], "Zn": [1.95]}, "height_over_the_clean_face's_outermost_heavy_atom_ang": 1.0, "binding_energy_eV": {"r²SCAN": 289.3, "HSE06": 289.31, "PBEsol": 289.38}, "shifts": [{"from": "free ZnEt2's C bonded to 2 H, C and Zn", "eV": {"r²SCAN": -0.16, "HSE06": -0.15, "PBEsol": -0.23}, "initial-state_part_in_r²SCAN_eV": 0.97, "final-state_part_in_r²SCAN_eV": -1.13}], "in_r²SCAN": {"bader_charge_without_and_with_the_hole_e": [-0.28, -1.15], "species'_gain_of_bader_electrons_with_the_hole": 0.14, "correction_for_the_hole's_images_already_included_eV": 2.98}}, {"line": "C 1s", "atom": "C4", "which_is": "C in ZnEt2, bonded to 3 H and C", "atoms_like_it_with_itself": 2, "bond_lengths_ang": {"H": [1.1, 1.1, 1.1], "C": [1.53]}, "height_over_the_clean_face's_outermost_heavy_atom_ang": 0.0, "binding_energy_eV": {"r²SCAN": 290.15, "HSE06": 290.19, "PBEsol": 290.07}, "shifts": [{"from": "free ZnEt2's C bonded to 3 H and C", "eV": {"r²SCAN": -0.22, "HSE06": -0.18, "PBEsol": -0.33}, "initial-state_part_in_r²SCAN_eV": 1.1, "final-state_part_in_r²SCAN_eV": -1.32}], "in_r²SCAN": {"bader_charge_without_and_with_the_hole_e": [-0.03, -1.12], "species'_gain_of_bader_electrons_with_the_hole": 0.1, "correction_for_the_hole's_images_already_included_eV": 2.85}}, {"line": "Zn 2p3/2", "atom": "Zn5", "which_is": "surface Zn bonded to 3 O, and to C and Zn of the species", "atoms_like_it_with_itself": 1, "bond_lengths_ang": {"O": [1.92, 1.99, 2.11], "species C": [2.14], "species Zn": [2.61]}, "height_over_the_clean_face's_outermost_heavy_atom_ang": -1.4, "binding_energy_eV": {"r²SCAN": 1027.38, "HSE06": 1027.51, "PBEsol": 1027.25}, "shifts": [{"from": "the substrate's own line", "eV": {"r²SCAN": 0.23, "HSE06": 0.21, "PBEsol": 0.25}, "initial-state_part_in_r²SCAN_eV": 0.41, "final-state_part_in_r²SCAN_eV": -0.18}], "in_r²SCAN": {"bader_charge_without_and_with_the_hole_e": [1.19, 1.74], "correction_for_the_hole's_images_already_included_eV": 2.66}}, {"line": "O 1s", "atom": "O6", "which_is": "surface O bonded to 2 Ga, and to Zn of the species", "atoms_like_it_with_itself": 1, "bond_lengths_ang": {"Ga": [1.87, 1.88], "species Zn": [2.08]}, "height_over_the_clean_face's_outermost_heavy_atom_ang": -0.4, "binding_energy_eV": {"r²SCAN": 536.49, "HSE06": 536.53, "PBEsol": 536.56}, "shifts": [{"from": "the substrate's own line", "eV": {"r²SCAN": 0.45, "HSE06": 0.48, "PBEsol": 0.48}, "initial-state_part_in_r²SCAN_eV": 0.31, "final-state_part_in_r²SCAN_eV": 0.14}], "in_r²SCAN": {"bader_charge_without_and_with_the_hole_e": [-1.24, -0.76], "correction_for_the_hole's_images_already_included_eV": 2.71}}], "agreement_of_the_functionals": {"shifts_whose_sign_they_agree_on": 7, "shifts_whose_sign_they_disagree_on": 0, "their_mean_span": "0.11 eV, or 24% of the shifts' mean size"}, "clean_face's_top_atoms'_binding_energies_in_r²SCAN_eV": ["Zn bonded to 3 O, 3.0 Å deep: 1027.48", "Zn bonded to 3 O, 1.9 Å deep: 1028.13", "O bonded to Ga and In, 0.0 Å deep: 535.19", "O bonded to 2 Ga and Zn, 3.1 Å deep: 536.43", "O bonded to Zn and 2 Ga, 0.9 Å deep: 537.14", "O bonded to Ga, Zn and In, 2.0 Å deep: 536.06", "O bonded to Ga, Zn and In, 2.1 Å deep: 536.50", "O bonded to 3 Ga, 2.8 Å deep: 535.98", "O bonded to 3 Ga, 1.5 Å deep: 537.15", "O bonded to 2 Ga, 0.4 Å deep: 535.70"], "structure": {"about": "In Å, with z along the outward normal. The atoms with lines are numbered, and the rest of the species and the slab's nearest atoms follow.", "cell_ang": [[10.829, 0.0, 0.0], [0.318, 10.751, 0.0], [0.0, 0.0, 24.0]], "atoms": ["Zn1 0.00 0.00 0.00", "C2 2.06 0.43 0.07", "C3 -1.76 0.66 0.54", "C4 -2.85 0.26 -0.46", "Zn5 1.49 0.89 -1.94", "O6 -0.31 -1.87 -0.87", "H -3.85 0.57 -0.12", "H -2.71 0.74 -1.43", "H -2.91 -0.82 -0.60", "H -1.99 0.26 1.53", "H -1.73 1.75 0.64", "C 2.32 1.73 0.84", "H 1.43 2.04 1.40", "H 3.13 1.61 1.57", "H 2.58 2.55 0.18", "H 2.99 0.10 -0.43", "H 1.93 -0.42 0.77", "Ga 0.74 -3.13 -1.75", "Ga -0.85 -1.06 -2.48", "O 1.79 2.71 -2.46", "O -0.32 0.65 -2.74", "O 2.77 -0.41 -3.01", "O 3.73 4.61 -0.48", "O 0.40 -2.25 -3.32", "Zn 3.73 -1.92 -2.08", "O 5.45 -1.26 -2.19", "Zn 4.80 0.41 -2.86", "O -3.21 2.43 -3.97", "O 2.57 -3.13 -1.34", "Zn -4.03 -1.49 -3.52", "O -2.13 -1.64 -3.64", "In 3.04 2.75 -4.20", "Ga 2.28 -0.72 -4.78", "In -1.13 1.98 -4.21", "In 5.19 3.84 -1.64", "Ga 0.70 4.16 -2.79", "O 7.14 4.07 -1.42", "O 4.60 2.25 -2.81", "O 2.37 1.06 -5.35", "O 1.26 5.74 -1.97"]}, "run_times": ["the ground state of a slab in VASP, in PBEsol and then r²SCAN and then HSE06, with its answer to a field (108 atoms): 1,947 s on 16 vCPUs (AMD EPYC).", "a core hole of a slab in VASP, in PBEsol and then r²SCAN and then HSE06, 6 runs (108 atoms): 1,057 to 1,763 s each on 16 vCPUs (AMD EPYC, Intel Xeon)."]}